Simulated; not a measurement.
{"formula": "ZrHSeI", "space_group": "R3m", "property": "Bader charges", "method": {"name": "r²SCAN+rVV10, with Bader's analysis of the density", "program": "our DFT code", "known_error": "In our tests on over 100 crystals, our DFT code's and VASP's mean charges of an element differed by 0.01 e in the median, and by about 0.3 e at most, in perchlorates, where our DFT code's match a calculation with all the electrons."}, "notes": ["A Bader charge is not an oxidation state: in a salt it's usually smaller, and in an alloy it also counts how the atoms share the space.", "Our own script averages the atoms' charges, and gives any maximum of the density on a bond between two like atoms of a non-metal or metalloid to those atoms.", "The values leave out spin–orbit coupling.", "The remaining notes are on the crystal's structure and ground state.", "The gap in r²SCAN+rVV10 is typically 20 to 30% too narrow, by our tests."], "values": {"mean_charges_e": {"Zr": 1.96, "H": -0.56, "Se": -0.92, "I": -0.48}, "mean_basin_volumes_Å3": {"Zr": 12.8, "H": 6.1, "Se": 30.2, "I": 34.2}}, "structure": {"cell": {"a": 3.689, "c": 21.214}, "sites": [["Zr", "3a", 0, 0, 0], ["H", "3a", 0, 0, 0.3394], ["Se", "3a", 0, 0, 0.5874], ["I", "3a", 0, 0, 0.7667]], "relaxed_in": "r²SCAN+rVV10", "starting_structure": "a calculated one from the Alexandria database"}, "ground_state": {"method": "r²SCAN+rVV10", "program": "our DFT code", "energy_above_hull_meV_per_atom": 0, "magnetic_order": "none"}, "run_times": {"this_property": ["Our DFT code, r²SCAN+rVV10 single point with Bader charges (4 atoms, 500 k-points): 21 s on 4 vCPUs (Intel Xeon)."]}}